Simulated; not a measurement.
{"formula": "K4Ge(P2S6)2", "space_group": "C2/c", "property": "the gap in a hybrid made for molecules, with unscreened exchange at long range", "method": {"name": "a long-range corrected hybrid, starting from the crystal as relaxed in r²SCAN+rVV10", "program": "dft", "settings": {"hybrid": "CAM-B3LYP"}, "run_in": "CAM-B3LYP", "as_run": ["The DFT code calculated the crystal as relaxed in r²SCAN+rVV10, with no atom moved, in CAM-B3LYP, which has 19% exact exchange at short range and 65% at long range, with parameters fitted to molecules."], "in_general": "CAM-B3LYP (Yanai et al., 2004) and LC-ωPBE (Vydrov and Scuseria, 2006) lack a crystal's screening. Spin–orbit coupling and zero-point motion are left out. Allowing for those, in our tests CAM-B3LYP's gaps were 1 to 3 eV too wide in semiconductors and main-group oxides, and LC-ωPBE's 4 to 5, reaching 5 and 7 with partly filled d shells. CAM-B3LYP was within about 1 eV in alkali halides and alkaline-earth fluorides. The DFT code gives the levels and the moments. Our own scripts find the band edges, taking levels between the k-mesh's points from a like hybrid of shorter range."}, "notes": ["The DFT code calculated the crystal as relaxed in r²SCAN+rVV10, with no atom moved, in CAM-B3LYP, which has 19% exact exchange at short range and 65% at long range, with parameters fitted to molecules."], "structure": {"cell": {"a": 11.992, "b": 7.764, "c": 23.176, "beta": 99.81}, "sites": [["K", "8f", 0.0972, 0.0883, 0.1857], ["K", "8f", 0.1845, 0.4766, 0.545], ["Ge", "4e", 0, 0.541, 0.25], ["P", "8f", 0.0963, 0.2844, 0.8748], ["P", "8f", 0.1494, 0.437, 0.3839], ["S", "8f", 0.0409, 0.2999, 0.4199], ["S", "8f", 0.0678, 0.323, 0.6789], ["S", "8f", 0.0789, 0.2067, 0.9532], ["S", "8f", 0.1444, 0.3748, 0.2918], ["S", "8f", 0.1915, 0.1484, 0.8289], ["S", "8f", 0.1906, 0.0686, 0.5777]], "relaxed_in": "r²SCAN+rVV10", "starting_structure": "a measured one from the Crystallography Open Database"}, "values": {"band_gap_by_CAM-B3LYP_in_eV": 5.95}, "notes_on_the_results": {"notes": ["Band gap (CAM-B3LYP): 5.95 eV, indirect, from the zone-boundary point k = (0.5, 0.5, −0.5) to a point near k = (0, 0.18, 0). The least direct gap is 6.02 eV, at Γ. r²SCAN+rVV10's own gap is 2.44 eV, from a point near k = (0.38, 0, −0.61) to a point near k = (0, 0.18, 0), and its least direct gap is 2.49 eV. Here k is in the reciprocal axes of the conventional cell."]}, "run_times": {"this_calculation": ["CAM-B3LYP single point (42 atoms, 9 k-points): 12 min on 32 vCPUs (Intel Xeon).", "The DFT code, double-range-separated hybrid single point with band energies (42 atoms, 9 k-points, bands at 7 k-points): 7.7 min on 32 vCPUs (Intel Xeon).", "Together these used 10 vCPU-hours."]}}